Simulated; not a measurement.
{"formula": "CaWO4", "space_group": "P2/c", "property": "lattice thermal conductivity", "of": {"temperature_K": 600}, "method": {"name": "the phonons' Boltzmann equation with three-phonon, four-phonon and isotope scattering, and wave-like tunnelling between branches, on forces from r²SCAN", "program": "The DFT code, phono3py 4.13 and FourPhonon 1.3, with our own scripts for the force constants", "known_error": "In our test of r²SCAN near 300 K on 7 crystals with such strongly damped phonons, it was typically a factor of 1.4 from the measured value, and mostly too low."}, "notes": ["The crystal is taken as perfectly ordered, and any mixing of its elements on one kind of site, as in a solid solution, would usually lower the conductivity, and greatly if their masses differ widely.", "The conductivity is a mean over directions, for the perfect lattice as it is at 0 K, whether or not that survives to this temperature.", "The force constants were fitted to the forces in 118 randomly displaced supercells, with Born charges found by perturbation theory with r²SCAN.", "The strongest bonds set the cubic forces' share, which says little of a loosely held atom.", "The carriers' medians are weighted by the heat that each mode carries, and that of the free path needn't be the product of the other two. These medians follow whichever modes still carry the heat, so more scattering can raise them.", "Branches are counted from the lowest at each wavevector.", "The phonons' mesh has 729 wavevectors, and a listed mode's share of the heat is that of all its equivalent wavevectors together. The modes nearest Γ also stand for the longer waves that the mesh misses, so their shares, and those of the lowest frequencies, depend on the mesh. The four-phonon rates are sampled at random, so the lifetime and share of a mode that is scattered mostly that way can be far off.", "Tunnelling between branches is in the conductivity, and is left out of the shares of the heat and of the medians.", "An element's sites are numbered in the order in which the structure lists them.", "Wavevectors q are in the reciprocal axes of the conventional cell.", "The values leave out spin–orbit coupling.", "The remaining notes are on the crystal's structure and ground state.", "In a wide-gap oxide of Ti, V, Nb, Ta, Mo or W, the gap in r²SCAN is typically 0 to 15% below the measured edge of absorption, by our tests."], "caution": "Some of these results are doubtful; see the notes after them.", "values": {"conductivity_W_per_m_K": 1.8, "conductivity_by_axis_W_per_m_K": {"a": 1.9, "b": 1.2, "c": 2.4}, "isotopically_pure_conductivity_W_per_m_K": 1.8, "conductivity_in_100_nm_grains_W_per_m_K": 1.7, "conductivity_by_axis_within_one_100_nm_grain_W_per_m_K": {"a": 1.8, "b": 1.2, "c": 2.2}, "frequency_below_which_heat_is_carried_in_100_nm_grains_cm-1": {"50%": 81, "90%": 655}, "percent_of_heat_by_the_lowest_three_branches_in_100_nm_grains": 55, "lattice_thermal_diffusivity_mm2_per_s": 0.62, "isochoric_heat_capacity_MJ_per_m3_K": 2.98, "heat_carriers": {"median_free_path_nm": 2.6, "median_speed_km_per_s": 2.6, "median_lifetime_ps": 1.2, "percent_of_heat_capacity_that_carries_half_the_heat": 2.7}, "frequency_below_which_heat_is_carried_cm-1": {"50%": 72, "90%": 636}, "percent_of_heat_by_frequency_cm-1": {"0 to 100": 61, "100 to 200": 12, "200 to 300": 9, "300 to 400": 4, "400 to 500": 2, "500 to 600": 0, "600 to 700": 3, "700 to 800": 2, "800 to 900": 6}, "percent_of_heat_by_branch": {"1": 16, "2": 22, "3": 20, "4": 5, "5": 2, "6": 2, "7 to 36": 33}, "modes_that_carry_the_most_heat": [{"branch": 3, "at": "q = (0, 0, 1/9)", "equivalent_wavevectors": 2, "frequency_cm-1": 43, "speed_km_per_s": 5.9, "lifetime_ps": 7.8, "percent_of_heat": 3.1}, {"branch": 3, "at": "q = (1/9, 0, 0)", "equivalent_wavevectors": 2, "frequency_cm-1": 38, "speed_km_per_s": 5.0, "lifetime_ps": 7.3, "percent_of_heat": 2.0}, {"branch": 2, "at": "q = (0, 1/9, 1/9)", "equivalent_wavevectors": 4, "frequency_cm-1": 31, "speed_km_per_s": 3.7, "lifetime_ps": 6.8, "percent_of_heat": 1.7}, {"branch": 3, "at": "q = (0, 1/9, 0)", "equivalent_wavevectors": 2, "frequency_cm-1": 27, "speed_km_per_s": 4.1, "lifetime_ps": 10, "percent_of_heat": 1.7}, {"branch": 3, "at": "q = (0, 1/9, 1/9)", "equivalent_wavevectors": 4, "frequency_cm-1": 50, "speed_km_per_s": 5.1, "lifetime_ps": 3.4, "percent_of_heat": 1.6}, {"branch": 2, "at": "q = (0, 0, 1/9)", "equivalent_wavevectors": 2, "frequency_cm-1": 21, "speed_km_per_s": 3.0, "lifetime_ps": 14, "percent_of_heat": 1.5}, {"branch": 3, "at": "q = (1/9, 1/9, 0)", "equivalent_wavevectors": 4, "frequency_cm-1": 43, "speed_km_per_s": 4.8, "lifetime_ps": 3.6, "percent_of_heat": 1.5}, {"branch": 2, "at": "q = (1/9, 1/9, 0)", "equivalent_wavevectors": 4, "frequency_cm-1": 31, "speed_km_per_s": 3.0, "lifetime_ps": 8.0, "percent_of_heat": 1.3}], "heat_capacity_weighted_anharmonic_linewidth_percent_of_frequency": 7.0, "cubic_forces_at_classical_thermal_displacements_percent_of_harmonic": 20, "four_phonon_percent_of_heat_carrying_phonons_scattering": 21, "tunnelling_percent_of_conductivity": 29}, "structure": {"cell": {"a": 5.161, "b": 5.713, "c": 5.189, "beta": 94.28}, "sites": [["Ca", "2e", 0, 0.2209, 0.25], ["W", "2f", 0.5, 0.6844, 0.25], ["O", "4g", 0.2647, 0.1157, 0.6121], ["O", "4g", 0.2901, 0.4169, 0.0164]], "relaxed_in": "r²SCAN", "starting_structure": "a guess, made by putting other elements into another crystal's structure, and relaxing or resizing it with learned potentials"}, "ground_state": {"method": "r²SCAN", "program": "dft", "energy_above_hull_meV_per_atom": 33, "magnetic_order": "none"}, "notes_on_the_results": {"notes": ["The conductivity would be 20% higher without four-phonon scattering, and 1% lower in the relaxation-time approximation.", "Our own correction for the longest sound waves, which phono3py's mesh samples poorly, gives 7% of the conductivity.", "The grains' walls are taken to scatter every phonon. The conductivity in grains includes 0.54 W/(m K) of tunnelling, which was calculated again with the walls' scattering added to the modes' widths. The values by axis within one grain include tunnelling.", "Tunnelling isn't calculated again for the mean values without four-phonon scattering and with one isotope of each element, but is held at 0.54 W/(m K).", "By the fitted force constants, the lowest optical mode at Γ is 84 cm⁻¹, moving the atoms mostly along a, with 85% of its kinetic energy on W; and the lowest mode of the waves that double the cell, at q = (0, 1/2, 0), is 34 cm⁻¹, with 67% of its kinetic energy on W, 18% on Ca and 14% on O (12% on O1). Under 40 cm⁻¹ the fit can be off by tens of cm⁻¹, and can hide a weak instability. A mode can be low because its atoms are heavy, so these shares needn't show which atom is held most loosely.", "At 600 K its phonons are strongly damped. Heat then also shifts their frequencies, which is left out, and can change the value by a third or more.", "A separate calculation of its harmonic spectrum, by frozen waves, found no imaginary mode at its own wavevectors.", "The remaining notes are on the crystal's structure and ground state.", "The crystal lies 33 meV per atom above another structure of this formula, a measured one (COD 9009627) in space group I4_1/a."]}, "run_times": {"this_property": ["Drawing of randomly displaced supercells: 2 s on 4 vCPUs (AMD EPYC).", "r²SCAN single point, 80 runs: from 11 s (36 atoms, 6 k-points) to 33 s (48 atoms, 9 k-points) on 4 vCPUs (AMD EPYC), summing to 26 min.", "r²SCAN single point, 42 runs: from 7 s (60 atoms, 6 k-points) to 27 s (60 atoms, 12 k-points) on 16 vCPUs, summing to 7.5 min.", "r²SCAN DFPT permittivity and Born charges with their ground state (12 atoms, 60 k-points, further k-points of its own for the field's response): 10 s on 16 vCPUs (AMD EPYC).", "phono3py and FourPhonon, phonon Boltzmann transport with three-phonon scattering and randomly sampled four-phonon processes, after a fit of force constants to given forces (12 atoms, 729 three-phonon q-points): 6.4 min on 16 vCPUs (AMD EPYC).", "Together these used 5.5 vCPU-hours."]}}